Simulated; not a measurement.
{"formula": "Ag2GeTeS2", "space_group": "Imm2", "property": "point defect", "of": {"defect": "N on Te's site"}, "method": {"name": "r²SCAN+rVV10 supercell at one k-point, searched from several starting structures in PBEsol, corrected for its size, and set against HSE06's band edges", "program": "VASP 6.6.1, with our DFT code for the band edges and the permittivity, and pydefect 0.10.1 for the correction", "known_error": "Twenty-four acceptors' levels were 0.26 eV from measured ones on average, and mostly too deep; formation energies were 0.5 eV off for Schottky and Frenkel pairs, nearly all in halides, and a like calculation of neutral oxygen vacancies was 0.8 eV off."}, "notes": ["Charges from +1 to −1 were calculated, in a supercell of 48 atoms whose images lie 10.2 Å apart. There, at one mean-value k-point, away from Γ, VASP relaxed nine defect structures with PBEsol, and then, with r²SCAN+rVV10, the best at each charge that the defect held. A relaxation stops, often at its first step in the second functional, once it is predicted to gain under 4 meV more in the first or 8 meV in the second, and that gain is counted. One that runs out of steps may have up to 50 meV left. The size correction (after Kumagai and Oba) uses a static permittivity of 9.9 to 12.3 by axis, from our DFT code's perturbation theory with r²SCAN. That functional gives this crystal a direct gap of only 0.42 eV, so the permittivity is a rough one, from a coarse k-mesh that avoids the points of high symmetry.", "N₂ is taken as no richer than at 1000 K and 1 bar, and all else is at 0 K.", "Only the nearest neighbours are listed, so longer bonds may be left out.", "The remaining notes are on the crystal's structure and ground state.", "r²SCAN+rVV10 puts Cu's and Ag's filled d levels too high, so such a compound's gap is typically 0.6 to 1.1 eV too narrow, and can close."], "caution": "Some of these results are doubtful; see the notes after them.", "structure": {"cell": {"a": 4.113, "b": 11.938, "c": 6.065}, "sites": [["Ag", "4d", 0, 0.3204, 0], ["Ge", "2a", 0, 0, 0.0779], ["Te", "2b", 0, 0.5, 0.3006], ["S", "4d", 0, 0.1577, 0.2643]], "relaxed_in": "r²SCAN+rVV10", "starting_structure": "a calculated one, made by putting other elements into a structure from the Materials Project or the Crystallography Open Database and relaxing it with the learned potential PET-OMat"}, "values": {"host_band_gap_eV": 0.98, "stable_charges": [0, -1], "transition_levels": [{"charges": "0/-1", "above_valence_band_eV": 0.04, "below_conduction_band_eV": 0.95, "kind": "shallow acceptor"}], "formation_energy_with_fermi_level_at_valence_band_top_eV": {"0": 3.19, "-1": 3.22}, "formation_energy_with_fermi_level_in_mid_gap_eV": 2.73, "growth_for_these_energies": {"favours_the_defect": "most", "chemical_potentials_from_elements_at_0_K_eV": {"N": -1.03, "Te": -0.24}, "in_equilibrium_with": ["the phases into which the crystal would decompose, in its place", "elemental Ag", "N₂ gas at 1000 K and 1 bar", "solid Ag₂Te from the Materials Project"]}}, "ground_state": {"method": "r²SCAN+rVV10", "program": "our DFT code", "energy_above_hull_meV_per_atom": 37, "magnetic_order": "none"}, "notes_on_the_results": {"notes": ["Aligned by the mean electrostatic potential, HSE06's valence-band top lies 0.39 eV below r²SCAN+rVV10's, and its conduction-band bottom 0.20 eV above r²SCAN+rVV10's, whose gap is 0.40 eV with the supercell's settings. These values leave out spin–orbit coupling, which hardly changes the ground state's gap. Unless it is said below, a deep level stays put while those edges move, so its depth changes by that edge's shift.", "The level (0/−1) is shallow: no deeper state of its hole was found by a search that began in PBEsol, and a hydrogen-like model with a calculated band mass of 0.3 free-electron masses binds it by roughly 0.035 eV.", "At a charge of −1, it has 2 Ge at 1.91 Å and 2 Ag at 2.34 Å, where Te had 2 Ge at 2.66 Å and 2 Ag at 2.81 Å, and lies 0.5 Å off the site, and 2 Ag atoms have moved 0.8 Å towards the defect's site.", "These energies put the crystal 37 meV per atom above its competing phases of other formulas, so it is taken as level with them, which narrows the chemical potentials' range or fixes them.", "With the Fermi level at the valence-band top, the formation energy is 4.55 eV at a charge of +1. By these runs that charge is never stable, and in a larger cell the defect may not keep it."]}, "run_times": {"this_property": ["Our DFT code, r²SCAN single point, 2 runs (6 atoms): 9 s (64 k-points) and 15 s (240 k-points) on 4 vCPUs (AMD EPYC).", "Our DFT code, r²SCAN single point with band energies, 2 runs (6 atoms, 144 k-points): 9 s (bands at 4 k-points) and 29 s (bands at 162 k-points) on 4 vCPUs (AMD EPYC).", "Our DFT code, HSE06 single point with band energies (6 atoms, 135 k-points, bands at 1 k-point): 70 s on 16 vCPUs (AMD EPYC).", "Our DFT code, HSE06 single point (6 atoms, 135 k-points): 60 s on 16 vCPUs (AMD EPYC).", "Our DFT code, r²SCAN single point with band energies (6 atoms, 135 k-points, bands at 4 k-points): 11 s on 4 vCPUs (Intel Xeon 6975P-C).", "Our DFT code, r²SCAN DFPT permittivity and Born charges with their ground state (6 atoms, 48 k-points): 1.7 min on 4 vCPUs (AMD EPYC).", "Our DFT code, r²SCAN DFPT Γ-point phonons with their ground state (6 atoms, 48 k-points): 5.9 min on 4 vCPUs (AMD EPYC 9R45).", "pydefect, finite-size charge corrections, 8 runs: 2 s each on 4 vCPUs (Intel Xeon), summing to 16 s.", "Its runs, timed or not, include those on the perfect crystal, and any on an element, but not those behind its hull of competing phases."]}}